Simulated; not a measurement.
{"material": "Pd3As", "space_group": "I-4 (82)", "method": "Plane-wave PAW DFT in our DFT code, on a perfect, fully ordered crystal, which may really be disordered, or stable only at another pressure or temperature. The main method, r²SCAN, relaxed it at 0 K within its space group, and searched its primitive cell for a lower electronic or magnetic state. Its Fermi surface is in r²SCAN, PBEsol, LAK (the meta-GGA of Lebeda, Aschebrock and Kümmel), HSE06 and r²SCAN with spin–orbit coupling, all from that structure and any moments, with no further search. Spin–orbit coupling is left out unless it's named. The interpolated bands were cut into sheets at a row of energies, for a thermal mean at 295 K, and Chambers's formula was summed over the electrons' semiclassical orbits on them, without magnetic breakdown. Except in any section on phonons, the scattering isn't calculated. Every state is assumed to have either the same mean free path λ or the same relaxation time, whose size then cancels from the weak-field Hall coefficient. In r²SCAN with spin–orbit coupling the sheets are the program's coarser ones, since the run with the usual ones failed. The Hall tensors for assumed scattering in r²SCAN with spin–orbit coupling, at 295 K, and any bands' parts of them, come instead from further runs, in which our own code summed the weak-field limit of Chambers's formula over the sheets' triangles, with no orbits. Those sheets were cut at the usual accuracy.", "definitions": "The Hall tensor R is that of E = (R B) × J, and is negative for electrons. Its mean is a third of its trace. The Hall density is 1/|eR|, from that mean, and counts the carriers only for a single round pocket. ρλ is the resistivity times an equal path, and its mean is that of the mean conductivity. The Hall mobility is the size of the mean R over the mean resistivity, so in an anisotropic metal it mixes directions. It's left out where the anisotropy is extreme, or puts it above the mobility for every choice of axes. The ballistic conductance is per area of the named plane. x lies along a, y in the plane of a and b, and z at right angles to both.", "tests": "Our tests, as shares of a Hall tensor's largest component (or of 0.5e-10 m³/C, if that is more), for assumed scattering: in the main method, finer meshes and sheets moved about 4,000 metals' tensors at 0 K by a median 0.3%, about one in 100 by over 10%, and the worst by 56%. Our own sum over the triangles stands in for the orbits where the usual sheets failed, where ρλ differs over tenfold between directions, or where the tensors at 0 and 295 K lie very far apart. In PBEsol, VASP with BoltzTraP2 repeated 131 cells of up to 8 atoms within a median 2.5% for equal paths and 5% for equal times, though a tenth were over about 20% off, and the worst 73%. The finer settings moved the mean transverse magnetoresistance at 100 T nm by a median 0.3% of itself and up to 20%, where it's over 0.001%. HSE06's k-mesh is twice as coarse as the others', and neither it nor the phonons' meshes were tested.", "lab_check": "Our Hall coefficients missed their lab check, which was fixed beforehand for equal paths. In 15 nonmagnetic compounds at room temperature, two of them silicides and none an aluminide, the main method's differed from the measured ones by a median 59%, with one sign wrong, and 5 of 14 elements' signs were wrong too. For equal times the compounds' differed by 57%, with no sign wrong. With the phonons' own scattering they differed by 39%, with no sign wrong, in the 14 that gave a value. Most of the measurements are of films or were read off figures, and three doubtful ones were left out. Other studies of three of our worst misses, which we looked for only afterwards, differ from those used by up to tenfold and lie nearer to ours, so these figures may overstate our errors up to twofold.", "series": ["The As–Pd system: Hall coefficients"], "doubts": ["Some of these results are doubtful; see the notes after them."], "with_the_phonons'_scattering": "Its phonons weren't calculated, so its stability is unchecked too.", "Hall_coefficient_at_295_K_for_assumed_scattering_1e-10_m3_C": {"r²SCAN": {"equal_mean_free_paths": {"field along a": 0.302, "field along c": -5.83, "mean": -1.74}, "equal_relaxation_times": {"field along a": 0.147, "field along c": 6.31, "mean": 2.2}}, "PBEsol": {"equal_mean_free_paths": {"field along a": -0.262, "field along c": -3.9, "mean": -1.48}, "equal_relaxation_times": {"field along a": 0.373, "field along c": 9.47, "mean": 3.41}}, "LAK": {"equal_mean_free_paths": {"field along a": 0.599, "field along c": -6.13, "mean": -1.64}, "equal_relaxation_times": {"field along a": 0.037, "field along c": 2.82, "mean": 0.965}}, "HSE06": {"equal_mean_free_paths": {"field along a": 0.333, "field along c": -7.47, "mean": -2.27}, "equal_relaxation_times": {"field along a": -0.103, "field along c": 0.673, "mean": 0.156}}, "r²SCAN with spin–orbit coupling": {"equal_mean_free_paths": {"field along a": 0.83, "field along c": -5.47, "mean": -1.27}, "equal_relaxation_times": {"field along a": 1.18, "field along c": 5.47, "mean": 2.61}}}, "its_mean_for_equal_paths": {"sign": "All 5 methods with a value have it negative, though they share that assumption.", "range_across_methods_1e-10_m3_C": 1.0, "as_percent_of_their_mean_size": 60.0, "equal_times_give_the_opposite_sign_in": ["r²SCAN", "PBEsol", "LAK", "HSE06", "r²SCAN with spin–orbit coupling"]}, "by_band_in_r²SCAN_for_equal_paths": {"about": "The bands near the Fermi level, upwards in energy, but for those with next to no part. Two that a screw axis sticks together on a face of the zone count as one.", "bands": [{"percent_of_the_conductivity": 5.1, "part_of_the_mean_Hall_coefficient_1e-10_m3_C": 1.9}, {"percent_of_the_conductivity": 11.0, "part_of_the_mean_Hall_coefficient_1e-10_m3_C": 3.15}, {"percent_of_the_conductivity": 30.3, "part_of_the_mean_Hall_coefficient_1e-10_m3_C": -0.797}, {"percent_of_the_conductivity": 42.2, "part_of_the_mean_Hall_coefficient_1e-10_m3_C": -1.38}, {"percent_of_the_conductivity": 11.4, "part_of_the_mean_Hall_coefficient_1e-10_m3_C": -4.62}]}, "magnetoresistance": {"about": "The rise of the resistivity in a field, in % and to no finer than 0.001, for equal paths. It depends only on the field times the path. A mean is over fields and currents along x, y and z. These values have no lab check.", "transverse_mean": {"r²SCAN": {"100 T nm": 3.0, "1000 T nm": 88.0}, "PBEsol": {"100 T nm": 3.1, "1000 T nm": 88.0}, "LAK": {"100 T nm": 2.9, "1000 T nm": 89.0}, "HSE06": {"100 T nm": 2.7, "1000 T nm": 86.0}, "r²SCAN with spin–orbit coupling": {"100 T nm": 3.0, "1000 T nm": 85.0}}, "longitudinal_mean": {"r²SCAN": {"100 T nm": 1.1, "1000 T nm": 26.0}, "PBEsol": {"100 T nm": 1.1, "1000 T nm": 26.0}, "LAK": {"100 T nm": 1.1, "1000 T nm": 26.0}, "HSE06": {"100 T nm": 1.1, "1000 T nm": 25.0}, "r²SCAN with spin–orbit coupling": {"100 T nm": 1.2, "1000 T nm": 27.0}}, "in_r²SCAN_at_100_T_nm": {"field along x": {"current along x": 1.4, "current along y": 4.1, "current along z": 0.93}, "field along y": {"current along x": 4.1, "current along y": 1.4, "current along z": 0.93}, "field along z": {"current along x": 3.9, "current along y": 3.9, "current along z": 0.58}}}, "Fermi_surface": {"r²SCAN": {"rho_lambda_1e-16_ohm_m2": {"along a": 32.7, "along c": 16.2, "mean": 24.4}, "mean_speed_1e5_m_s": 3.56, "ballistic_conductance_1e15_S_m2": {"(001)": 0.393, "(100)": 0.249, "(110)": 0.253, "(101)": 0.373, "(111)": 0.36}}, "PBEsol": {"rho_lambda_1e-16_ohm_m2": {"along a": 34.1, "along c": 15.9, "mean": 24.7}, "mean_speed_1e5_m_s": 3.33, "ballistic_conductance_1e15_S_m2": {"(001)": 0.396, "(100)": 0.242, "(110)": 0.246, "(101)": 0.375, "(111)": 0.36}}, "LAK": {"rho_lambda_1e-16_ohm_m2": {"along a": 32.1, "along c": 16.1, "mean": 24.1}, "mean_speed_1e5_m_s": 3.67, "ballistic_conductance_1e15_S_m2": {"(001)": 0.396, "(100)": 0.253, "(110)": 0.258, "(101)": 0.376, "(111)": 0.362}}, "HSE06": {"rho_lambda_1e-16_ohm_m2": {"along a": 31.4, "along c": 16.2, "mean": 23.9}, "mean_speed_1e5_m_s": 4.57, "ballistic_conductance_1e15_S_m2": {"(001)": 0.394, "(100)": 0.257, "(110)": 0.262, "(101)": 0.376, "(111)": 0.363}}, "r²SCAN with spin–orbit coupling": {"rho_lambda_1e-16_ohm_m2": {"along a": 34.2, "along c": 16.2, "mean": 25.0}, "mean_speed_1e5_m_s": 3.46, "ballistic_conductance_1e15_S_m2": {"(001)": 0.388, "(100)": 0.24, "(110)": 0.244, "(101)": 0.369, "(111)": 0.354}}}, "at_0_K": {"Hall_coefficient_1e-10_m3_C": {"r²SCAN": {"equal_mean_free_paths": {"field along a": -0.861, "field along c": -9.58, "mean": -3.77}, "equal_relaxation_times": {"field along a": -0.021, "field along c": 6.66, "mean": 2.21}}}, "largest_change_of_a_component_with_finer_meshes_and_sheets_in_r²SCAN": {"equal_mean_free_paths": {"1e-10_m3_C": 0.052, "percent_of_the_largest_component": 0.5}, "equal_relaxation_times": {"1e-10_m3_C": 0.056, "percent_of_the_largest_component": 0.8}}}, "copper_calculated_likewise": {"Hall_coefficient_at_295_K_1e-10_m3_C": {"with_the_phonons'_scattering": {"r²SCAN": -0.399, "PBEsol": -0.389, "RPBE": -0.477}, "equal_mean_free_paths": {"r²SCAN": -0.357, "PBEsol": -0.358, "LAK": -0.35, "HSE06": -0.375}, "equal_relaxation_times": {"r²SCAN": -0.452, "PBEsol": -0.453, "LAK": -0.444, "HSE06": -0.472}}, "transverse_magnetoresistance_at_100_T_nm_percent": {"r²SCAN": 0.027, "PBEsol": 0.027, "LAK": 0.027, "HSE06": 0.028}}, "structure_in_r²SCAN": {"conventional_cell": {"lengths_A": [10.0604, 10.0604, 4.8404], "angles_deg": [90.0, 90.0, 90.0]}, "primitive_vectors_A": [[-5.0302, 5.0302, 2.4202], [5.0302, -5.0302, 2.4202], [5.0302, 5.0302, -2.4202]], "fractional_sites": [["Pd", 0.3621, 0.2593, 0.1674], ["Pd", 0.092, 0.1948, 0.8326], ["Pd", 0.7407, 0.908, 0.1028], ["Pd", 0.8052, 0.6379, 0.8972], ["Pd", 0.622, 0.0859, 0.6876], ["Pd", 0.3983, 0.9344, 0.3124], ["Pd", 0.9141, 0.6017, 0.5362], ["Pd", 0.0656, 0.378, 0.4638], ["Pd", 0.2153, 0.6668, 0.8932], ["Pd", 0.7736, 0.3221, 0.1068], ["Pd", 0.3332, 0.2264, 0.5485], ["Pd", 0.6779, 0.7847, 0.4515], ["As", 0.9475, 0.7739, 0.2628], ["As", 0.5111, 0.6848, 0.7372], ["As", 0.2261, 0.4889, 0.1736], ["As", 0.3152, 0.0525, 0.8264]]}, "notes_on_the_results": {"doubts": ["In HSE06 the program warned of a possible lower state, with a gap or unpaired spins, though true metals can get that warning too. None was searched for.", "The mean Hall coefficient's sign depends on the scattering: r²SCAN's for equal paths is the opposite of that for equal times, and so may be wrong.", "In r²SCAN its bands' parts of the mean Hall coefficient for equal paths nearly cancel, so unequal scattering could change even its sign.", "In r²SCAN its ρλ differs 2-fold between directions, so a polycrystal's Hall coefficient can lie far from this mean."]}, "run_times": ["relaxation of the crystal in our DFT code, with no result as it ran out of memory: 481 s on 32 vCPUs (Intel Xeon).", "r²SCAN relaxation of the crystal, with a search for lower electronic states, in our DFT code (16 atoms): 206 s on one H100.", "r²SCAN Fermi sheets at 295 K, with their orbits in a magnetic field, in our DFT code (16 atoms): 325 s on 16 vCPUs (Intel Xeon).", "r²SCAN Fermi sheets at 0 K, with their orbits in a magnetic field, in our DFT code, 2 runs (16 atoms): 217 to 310 s each on 16 vCPUs (AMD EPYC, AMD EPYC 9755).", "PBEsol Fermi sheets at 295 K, with their orbits in a magnetic field, in our DFT code (16 atoms): 222 s on 16 vCPUs (AMD EPYC).", "LAK Fermi sheets at 295 K, with their orbits in a magnetic field, in our DFT code (16 atoms): 257 s on 16 vCPUs (AMD EPYC).", "HSE06 Fermi sheets at 295 K, with their orbits in a magnetic field, in our DFT code (16 atoms): 817 s on 16 vCPUs (Intel Xeon).", "r²SCAN with spin–orbit coupling Fermi sheets at 295 K, with their orbits in a magnetic field, in our DFT code, in which at least one calculation stopped for want of memory, 2 runs: 596 to 1,069 s each on 16 vCPUs (Intel Xeon).", "r²SCAN with spin–orbit coupling Fermi sheets at 295 K, with their orbits in a magnetic field, in our DFT code (16 atoms): 371 s on 32 vCPUs (Intel Xeon).", "r²SCAN with spin–orbit coupling Fermi sheets at 295 K, for the sum over their triangles, in our DFT code, in which at least one calculation stopped for want of memory: 281 s on 16 vCPUs (Intel Xeon).", "r²SCAN with spin–orbit coupling Fermi sheets at 295 K, for the sum over their triangles, in our DFT code, in which at least one calculation stopped for want of memory (16 atoms): 1,034 s on 32 vCPUs (Intel Xeon).", "r²SCAN with spin–orbit coupling Fermi sheets at 295 K, for the sum over their triangles, in our DFT code (16 atoms): 1,730 s on 32 vCPUs (AMD EPYC)."]}